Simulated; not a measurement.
{"formula": "MgNi4Ag", "space_group": "F-43m", "property": "magnetic ground state among collinear orders", "method": {"name": "r²SCAN", "program": "our DFT code", "known_error": "On metals of V to Ni other than oxides and halides in our tests, it told rightly whether a magnet has a net moment or is an antiferromagnet in 82 of 96, made strong magnets' net moments 14% too large on average, and gave moments to 13 of 22 that have no magnetic order. Its competing phases and elements may have used any of our builds. Put on one zero, their energies agreed within 0.13 meV per atom in nine of ten, but about one magnetic run in fifty ended in another state."}, "notes": ["The moments are spins alone, and a site's is that within a sphere whose radius is about 0.4 of its atom's shortest bond.", "Moments that are too large can reverse the polarisation's sign, as they do in iron.", "In our tests r²SCAN made most magnetic metals' net moments too large, a few by over half. A weak moment can be several times too large, and even a large one may not be real."], "caution": "Some of these results are doubtful; see the notes after them.", "structure": {"cell": {"a": 6.733}, "sites": [["Mg", "4a", 0, 0, 0], ["Ni", "16e", 0.6251, 0.6251, 0.6251], ["Ag", "4c", 0.25, 0.25, 0.25]], "relaxed_in": "r²SCAN", "starting_structure": "a calculated one from the Alexandria database"}, "values": {"magnetic_order": "ferromagnetic", "kind_of_order_is_decided_in_this_method": true, "net_moment_μB_per_formula_unit": 1.69, "magnetisation_T": 0.26, "site_moments_μB": {"Ni": 0.48}, "spin_polarisation_at_fermi_level_percent": -37, "list_of_orders": [{"order": "parallel spins", "energy_meV_per_magnetic_atom": 0}, {"order": "no moments", "energy_meV_per_magnetic_atom": 4.5}]}, "ground_state": {"method": "r²SCAN", "program": "our DFT code", "energy_above_hull_meV_per_atom": 77}, "repeats": [{"of": "relaxation and ground state", "report": ["VASP relaxed MgNi₄Ag again in r²SCAN, from our DFT code's structure but with its own starting spins, with VASP's own PAW files and energies of the elements. Our DFT code's values are in brackets.", "It has space group F-43m, with a = 6.719 Å (6.733 Å).", "Formation energy: −0.010 eV per atom (−0.008).", "Volume: 12.64 Å³ per atom (12.72).", "Gap: 0.00 eV (0.00).", "Net moment: 1.64 μB per formula unit (1.69).", "Largest site moment: 0.46 μB (0.48).", "Magnetism: ferromagnetic, with a net moment of 1.64 μB per formula unit (μ₀M = 0.252 T). The moments within atomic spheres, whose radii are about 0.4 of each atom's shortest bond and so grow with it, are Ni 0.46 μB. DFT often gives a metal weak moments that the real one lacks, so these may not be real.", "This is the lowest state found from nine collinear starts. On the structure relaxed from parallel spins, rougher runs with fewer k-points give the states these energies in meV per Ni: parallel (0.3 μB on Ni), 0; no moments, +8.4. With the full k-points, and relaxed only where that promised a gain, the best other state lies 12.7 meV per Ni higher."], "run_times": {"this_calculation": ["VASP, r²SCAN single point, 10 runs: from 93 s (6 atoms, 432 k-points, light settings) to 44 min (12 atoms, 216 k-points, spin-polarised, light settings) on 4 vCPUs (AMD EPYC), summing to 93 min.", "VASP, r²SCAN single point, 3 runs (12 atoms, spin-polarised, light settings): from 6.9 min (216 k-points) to 34 min (256 k-points) on 16 vCPUs (AMD EPYC), summing to 59 min.", "The learned potential PET-OMat, finite-difference Hessian to precondition DFT's relaxation, 2 runs (6 atoms): 11 to 12 s each on 4 vCPUs (AMD EPYC).", "VASP, r²SCAN relaxation, 2 runs (6 atoms, 7×7×7 k-mesh, spin-polarised): 4.7 min (2 steps) and 6.1 min (3 steps) on 16 vCPUs (AMD EPYC).", "VASP, r²SCAN single point with band energies (6 atoms, 9×9×9 k-mesh, bands at 68 k-points, spin-polarised): 3.2 min on 16 vCPUs (AMD EPYC).", "Together these used 26 vCPU-hours."]}}], "notes_on_the_results": {"notes": ["By their coarse meshes of k-points, the list's energies can be several meV off.", "The polarisation is averaged over about 0.1 eV, and is negative since it favours the minority spin.", "DFT often gives a metal weak moments that the real one lacks, so this one's may not be real.", "This is the lowest state found from nine collinear starts. The list's distances and energies, per Ni, are from rougher runs with fewer k-points, on the structure relaxed from parallel spins. With the two compared states relaxed and with the full k-points, the best other state lies 7.2 meV per Ni higher."]}}